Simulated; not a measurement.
{"material": "HfO2 with Sc on 6.25% of the cation sites and compensating vacancies on 1.56% of the O sites, as a (001) film at -3% biaxial strain", "series": ["Fluorite oxides with 2 Sc on cation sites and 1 anion vacancy, in a cell of 32 formula units, as a (001) film at -3% strain: the host changes", "HfO2 with 2 X on cation sites and 1 anion vacancy, in a cell of 32 formula units, as a (001) film at -3% strain: the element X changes", "HfO2 with 2 Sc on cation sites and 1 anion vacancy, in a cell of 32 formula units, as a (001) film: the strain changes"], "method": "Plane-wave PAW DFT in our DFT code, with static nuclei, in a neutral periodic cell of 32 formula units, Hf30Sc2O63. Structures were searched with the learned potential PET-MAD, which also proposed the steps, and relaxed on r²SCAN+rVV10's forces at the k-point (¼, ¼, ¼). Values in r²SCAN, PBEsol and LDA are each relaxed again in that functional, on its own lattice, and HSE06's are single points on the r²SCAN+rVV10 structures. Energies, gaps and charges are taken on four k-points that include Γ, after a search for lower electronic states, which also tries spin in the main method, and in the others if the gap is narrow. A gap is between the last filled and the first empty level there, a defect's included. The smooth cutoff is centred at 570 eV, or 510 eV in HSE06. The film is a bulk cell with no surfaces, whose plane is held at this strain from the same composition's stress-free polar phase (positive is tensile). It can stretch and shear out of that plane. The polar phase's long axis is a, its polar and spacer layers alternate along b, and its polar axis is c. Space groups are those of the pure oxides. Each phase was tested for a plateau by relaxing its atoms further, towards 0.001 eV/Å, and then its cell if they moved, and any fall of over 0.5 meV per formula unit was kept. The cations are in one fixed quasi-random arrangement. Coordinations are Hoppe's effective ones, with their weighted bond lengths. PET-MAD tried each compensating vacancy or guest anion on each site in turn, separately in each stress-free phase. The search for the tetragonal phase leans against forms in which Hf and Zr lose their eighth bond, and of two searches for a sevenfold phase, one that keeps it whole is preferred to one that half collapses. Each rival phase is clamped to the same plane, in the lowest of the orientations that fit it best. The polar phase has the film's named orientation, and is listed again in its own lowest one, which is the fair match for its rivals. Lattices are in the first one's axes. The orientations that are tried follow the pure phase's shape and symmetry, so with dopants or vacancies an untried one can lie lower. The other methods keep the main one's orientations, which needn't be their lowest, as the functionals differ in how far they favour a denser one. A phase that wasn't found may last in an orientation that fits less well. Two cells' levels are lined up by the mean electrostatic potential at their O atoms. There is no vibrational, surface or interface energy.", "known_errors": ["The checks against measurements give mean differences, for r²SCAN+rVV10 unless another method is named. Our marks were set beforehand. A value's is in brackets, and changes between compositions or stresses have to be within 50% of their size, with 80% going the right way.", "The polar phase's lattice constants, against measured ones of HfO2 with Ce, Y or Zr and of ZrO2: 0.6% off on 16 values (mark 1%). This met our marks.", "The HSE06 gap, against a film of Hf0.5Zr0.5O2: 6% too high on 1 value (mark 10%). This met our marks.", "The tetragonal phase's energy over the monoclinic's at 0 K, against the heats of that change in hot HfO2 and ZrO2: 28% too high on 2 values (mark 30%); the change is 98% off. This missed our marks.", "Whether the dopants with which one lab found a high remanent polarisation (Y, La, Sr, Ba, Nd, Sm and Er) favour polar over monoclinic HfO2, at 6.25%, more than those with a low one (Al, Ga, In, Mg, Co and Ni): 42 of 42 pairs go the right way. This met our marks. The order within either group wasn't tested.", "Which way HfO2's phases move with more Y, Sr, Ba, Mg or Ce, against experiment: 5 of 6 go the right way. This met our marks. The wrong one is Mg's.", "Other dopants weren't checked, nor the effects of vacancies or strain.", "VASP's r²SCAN+rVV10 differs by 6% on 23 energies (of 36 meV per formula unit on average).", "In undoped crystals, on 33 energies (of 47 meV per formula unit on average), the differences from the RPA are 6% for r²SCAN+rVV10, 33% for r²SCAN, 13% for PBEsol, 35% for LDA and 50% for HSE06.", "A doped cell's stress-free phases are searched twice, the second time harder. So a lower form may remain.", "Another quasi-random arrangement of the dopants changed 84 energies between phases by 24% on average, and 28 meV per formula unit at most."], "energy_over_the_polar_phase_meV_per_formula_unit": {"monoclinic (P2₁/c)": {"r²SCAN+rVV10": -35.4, "r²SCAN": -51.0, "PBEsol": -48.8, "LDA": -37.6, "HSE06": -55.1, "methods_agree_on_the_sign": "yes"}, "antipolar orthorhombic (Pbca)": {"r²SCAN+rVV10": -91.4, "r²SCAN": -85.6, "PBEsol": -85.0, "LDA": -90.4, "HSE06": -94.3, "methods_agree_on_the_sign": "yes"}, "tetragonal (P4₂/nmc)": {"r²SCAN+rVV10": 24.2, "r²SCAN": 21.1, "PBEsol": 21.8, "LDA": 10.3, "HSE06": 14.5, "methods_agree_on_the_sign": "yes"}, "non-polar orthorhombic (Pbcn)": {"r²SCAN+rVV10": 20.0, "r²SCAN": -23.0, "PBEsol": 18.0, "LDA": 73.8, "HSE06": -52.6, "methods_agree_on_the_sign": "no"}, "best-oriented polar": {"r²SCAN+rVV10": -64.5, "r²SCAN": -62.5, "PBEsol": -61.2, "LDA": -64.2, "HSE06": -72.5, "methods_agree_on_the_sign": "yes"}}, "lowest_of_these": {"r²SCAN+rVV10": "antipolar", "r²SCAN": "antipolar", "PBEsol": "antipolar", "LDA": "antipolar", "HSE06": "antipolar"}, "changes": {"from": "HfO2 with Sc on 6.25% of the cation sites and compensating vacancies on 1.56% of the O sites, as a (001) film at 0% biaxial strain", "the monoclinic (P2₁/c) phase's energy over that of the polar phase in the film's named orientation, in meV per formula unit": {"r²SCAN+rVV10": 3.5, "r²SCAN": 1.8, "PBEsol": 4.5, "LDA": 6.0, "HSE06": 2.8, "methods_agree_on_the_sign": "too close to tell"}, "the antipolar orthorhombic (Pbca) phase's energy over that of the polar phase in the film's named orientation, in meV per formula unit": {"r²SCAN+rVV10": -77.2, "r²SCAN": -74.8, "PBEsol": -73.3, "LDA": -76.9, "HSE06": -83.8, "methods_agree_on_the_sign": "yes"}, "the tetragonal (P4₂/nmc) phase's energy over that of the polar phase in the film's named orientation, in meV per formula unit": {"r²SCAN+rVV10": -32.6, "r²SCAN": -34.7, "PBEsol": -28.7, "LDA": -38.4, "HSE06": -35.7, "methods_agree_on_the_sign": "yes", "note": "In the other case the tetragonal cell has lost many of its eighth bonds."}, "the non-polar orthorhombic (Pbcn) phase's energy over that of the polar phase in the film's named orientation, in meV per formula unit": {"r²SCAN+rVV10": -74.8, "r²SCAN": -77.8, "PBEsol": -70.7, "HSE06": -79.6, "methods_agree_on_the_sign": "yes among these, but there is no value in LDA", "note": "The other case's record lists a doubt on this."}, "the best-oriented polar phase's energy over that of the polar phase in the film's named orientation, in meV per formula unit": {"r²SCAN+rVV10": -64.5, "r²SCAN": -62.5, "PBEsol": -61.2, "LDA": -64.2, "HSE06": -72.5, "methods_agree_on_the_sign": "yes"}, "the polar phase's gap, in eV": {"r²SCAN+rVV10": -0.07, "r²SCAN": -0.08, "PBEsol": -0.09, "LDA": -0.09, "HSE06": -0.08, "methods_agree_on_the_sign": "yes"}, "the polar phase's last filled and first empty levels, in eV": {"HSE06": [0.12, 0.05]}}, "phases": {"polar orthorhombic (Pca2₁)": {"search": "PET-MAD relaxed 17 starts, of which 17 kept this phase, and r²SCAN+rVV10 refined 1.", "r²SCAN+rVV10": {"a_b_c_A": [5.067, 4.868, 5.159], "angles_deg": [89.8, 89.8, 90.0], "volume_per_cation_site_A3": 31.82, "by_element": {"Sc": {"coordination": 6.2, "bond_A": 2.107, "bader_charge_e": 2.1}, "Hf": {"coordination": 6.7, "bond_A": 2.104, "bader_charge_e": 2.72}, "O": {"coordination": 3.4, "bond_A": 2.102, "bader_charge_e": -1.36}}, "mean_anion_shifts_from_fluorite_A": {"tetragonal_along_a": 0.324, "polar_along_c": 0.292, "antipolar_along_c": 0.295}, "mean_stress_in_the_plane_GPa": -15.8, "rms_shift_from_the_pure_phase_A": 0.09}, "r²SCAN": {"a_b_c_A": [5.083, 4.879, 5.172], "angles_deg": [89.8, 89.8, 90.0]}, "PBEsol": {"a_b_c_A": [5.064, 4.867, 5.16], "angles_deg": [89.8, 89.8, 90.0]}, "LDA": {"a_b_c_A": [5.019, 4.827, 5.119], "angles_deg": [89.9, 89.8, 90.0]}, "gap_eV": {"r²SCAN+rVV10": 3.82, "r²SCAN": 3.91, "PBEsol": 3.43, "LDA": 3.37, "HSE06": 4.98}, "lowest_sites_found": [{"what": "anion vacancy", "bonded_sites": ["Hf", "Hf", "Sc"], "nearest_dopant_A": 2.0}]}, "monoclinic (P2₁/c)": {"search": "PET-MAD relaxed 20 starts, of which 20 kept this phase, and r²SCAN+rVV10 refined 4.", "r²SCAN+rVV10": {"a_b_c_A": [5.067, 4.868, 5.378], "angles_deg": [97.7, 90.0, 90.0], "volume_per_cation_site_A3": 32.87, "by_element": {"Sc": {"coordination": 6.0, "bond_A": 2.092, "bader_charge_e": 2.1}, "Hf": {"coordination": 6.6, "bond_A": 2.096, "bader_charge_e": 2.71}, "O": {"coordination": 3.4, "bond_A": 2.096, "bader_charge_e": -1.35}}, "mean_stress_in_the_plane_GPa": -14.7}, "r²SCAN": {"a_b_c_A": [5.083, 4.879, 5.41], "angles_deg": [97.9, 90.0, 90.0]}, "PBEsol": {"a_b_c_A": [5.064, 4.867, 5.391], "angles_deg": [98.0, 90.0, 90.0]}, "LDA": {"a_b_c_A": [5.019, 4.827, 5.337], "angles_deg": [98.0, 90.0, 90.0]}, "gap_eV": {"r²SCAN+rVV10": 4.04, "r²SCAN": 4.12, "PBEsol": 3.64, "LDA": 3.56, "HSE06": 5.24}, "last_filled_and_first_empty_levels'_shifts_from_the_polar_phase_eV": {"HSE06": [-0.16, 0.09]}, "lowest_sites_found": [{"what": "anion vacancy", "bonded_sites": ["Hf", "Hf", "Sc"], "nearest_dopant_A": 2.0}]}, "antipolar orthorhombic (Pbca)": {"search": "PET-MAD relaxed 17 starts, of which 17 kept this phase, and r²SCAN+rVV10 refined 1.", "r²SCAN+rVV10": {"a_b_c_A": [5.067, 4.868, 5.262], "angles_deg": [89.7, 89.8, 90.0], "volume_per_cation_site_A3": 32.45, "by_element": {"Sc": {"coordination": 6.3, "bond_A": 2.132, "bader_charge_e": 2.11}, "Hf": {"coordination": 6.8, "bond_A": 2.122, "bader_charge_e": 2.72}, "O": {"coordination": 3.4, "bond_A": 2.121, "bader_charge_e": -1.36}}, "mean_stress_in_the_plane_GPa": -4.4}, "r²SCAN": {"a_b_c_A": [5.083, 4.879, 5.273], "angles_deg": [89.7, 89.8, 90.0]}, "PBEsol": {"a_b_c_A": [5.064, 4.867, 5.261], "angles_deg": [89.7, 89.8, 90.0]}, "LDA": {"a_b_c_A": [5.019, 4.827, 5.22], "angles_deg": [89.7, 89.8, 90.0]}, "gap_eV": {"r²SCAN+rVV10": 3.96, "r²SCAN": 4.06, "PBEsol": 3.59, "LDA": 3.52, "HSE06": 5.14}, "last_filled_and_first_empty_levels'_shifts_from_the_polar_phase_eV": {"HSE06": [-0.25, -0.09]}, "lowest_sites_found": [{"what": "anion vacancy", "bonded_sites": ["Hf", "Hf", "Sc"], "nearest_dopant_A": 2.0}]}, "tetragonal (P4₂/nmc)": {"search": "PET-MAD relaxed 17 starts, of which 17 kept this phase, and r²SCAN+rVV10 refined 1.", "r²SCAN+rVV10": {"a_b_c_A": [5.067, 4.868, 5.199], "volume_per_cation_site_A3": 32.06, "by_element": {"Sc": {"coordination": 6.4, "bond_A": 2.145, "bader_charge_e": 2.12}, "Hf": {"coordination": 6.6, "bond_A": 2.122, "bader_charge_e": 2.73}, "O": {"coordination": 3.4, "bond_A": 2.123, "bader_charge_e": -1.37}}, "mean_stress_in_the_plane_GPa": -9.8, "rms_shift_from_the_pure_phase_A": 0.09, "share_of_Hf_and_Zr_with_eight_bonds_of_those_that_vacancies_allow": 1}, "r²SCAN": {"a_b_c_A": [5.083, 4.879, 5.245], "angles_deg": [90.3, 90.2, 90.0]}, "PBEsol": {"a_b_c_A": [5.064, 4.867, 5.191]}, "LDA": {"a_b_c_A": [5.019, 4.827, 5.127]}, "gap_eV": {"r²SCAN+rVV10": 4.49, "r²SCAN": 4.66, "PBEsol": 4.02, "LDA": 4.02, "HSE06": 5.66}, "last_filled_and_first_empty_levels'_shifts_from_the_polar_phase_eV": {"HSE06": [-0.08, 0.6]}, "lowest_sites_found": [{"what": "anion vacancy", "bonded_sites": ["Hf", "Hf", "Hf", "Sc"], "nearest_dopant_A": 2.0}]}, "non-polar orthorhombic (Pbcn)": {"search": "PET-MAD relaxed 17 starts, of which 17 kept this phase, and r²SCAN+rVV10 refined 1.", "r²SCAN+rVV10": {"a_b_c_A": [5.067, 4.868, 5.772], "angles_deg": [90.2, 90.1, 90.0], "volume_per_cation_site_A3": 35.6, "by_element": {"Sc": {"coordination": 5.4, "bond_A": 2.065, "bader_charge_e": 2.11}, "Hf": {"coordination": 5.7, "bond_A": 2.064, "bader_charge_e": 2.73}, "O": {"coordination": 2.9, "bond_A": 2.065, "bader_charge_e": -1.36}}, "mean_stress_in_the_plane_GPa": -6.8}, "r²SCAN": {"a_b_c_A": [5.083, 4.879, 5.808], "angles_deg": [90.2, 90.1, 90.0]}, "PBEsol": {"a_b_c_A": [5.064, 4.867, 5.784], "angles_deg": [90.2, 90.2, 90.0]}, "LDA": {"a_b_c_A": [5.019, 4.827, 5.687], "angles_deg": [90.3, 90.5, 90.0]}, "gap_eV": {"r²SCAN+rVV10": 4.09, "r²SCAN": 4.14, "PBEsol": 3.81, "LDA": 3.86, "HSE06": 5.27}, "last_filled_and_first_empty_levels'_shifts_from_the_polar_phase_eV": {"HSE06": [-0.47, -0.18]}, "lowest_sites_found": [{"what": "anion vacancy", "bonded_sites": ["Hf", "Hf", "Sc"], "nearest_dopant_A": 2.0}]}, "best-oriented polar": {"search": "PET-MAD relaxed 18 starts, of which 18 kept this phase, and r²SCAN+rVV10 refined 1.", "r²SCAN+rVV10": {"a_b_c_A": [5.067, 4.868, 5.284], "angles_deg": [90.2, 89.8, 90.0], "volume_per_cation_site_A3": 32.59, "by_element": {"Sc": {"coordination": 6.2, "bond_A": 2.126, "bader_charge_e": 2.11}, "Hf": {"coordination": 6.7, "bond_A": 2.118, "bader_charge_e": 2.72}, "O": {"coordination": 3.4, "bond_A": 2.117, "bader_charge_e": -1.36}}, "mean_stress_in_the_plane_GPa": -5.6}, "r²SCAN": {"a_b_c_A": [5.083, 4.879, 5.299], "angles_deg": [90.2, 89.8, 90.0]}, "PBEsol": {"a_b_c_A": [5.064, 4.867, 5.282], "angles_deg": [90.2, 89.8, 90.0]}, "LDA": {"a_b_c_A": [5.019, 4.827, 5.237], "angles_deg": [90.2, 89.8, 90.0]}, "gap_eV": {"r²SCAN+rVV10": 3.89, "r²SCAN": 3.99, "PBEsol": 3.52, "LDA": 3.44, "HSE06": 5.07}, "last_filled_and_first_empty_levels'_shifts_from_the_polar_phase_eV": {"HSE06": [-0.16, -0.07]}}}, "r²SCAN+rVV10_structure_of_the_polar_phase": {"cell_A": [[10.135, 0.0, 0.0], [0.0, 9.736, 0.0], [0.042, 0.028, 10.318]], "fractional_positions": {"Sc": "0.0158 0.0064 0.0017; 0.2260 0.5272 0.2591", "Hf": "0.0179 0.0104 0.4971; 0.9857 0.2403 0.2454; 0.9818 0.2384 0.7491; 0.0201 0.5100 0.0013; 0.0170 0.5103 0.5008; 0.9821 0.7418 0.2491; 0.9818 0.7408 0.7518; 0.2331 0.0134 0.2496; 0.2301 0.0070 0.7481; 0.2577 0.2326 0.9841; 0.2661 0.2413 0.5009; 0.2321 0.5103 0.7477; 0.2649 0.7409 0.9984; 0.2665 0.7416 0.5011; 0.5156 0.0104 0.0052; 0.5176 0.0066 0.5034; 0.4995 0.2346 0.2607; 0.4839 0.2392 0.7509; 0.5134 0.5101 0.9982; 0.5153 0.5126 0.4982; 0.4805 0.7388 0.2482; 0.4832 0.7394 0.7505; 0.7390 0.0074 0.2499; 0.7335 0.0100 0.7524; 0.7699 0.2382 0.9988; 0.7705 0.2406 0.5011; 0.7310 0.5114 0.2488; 0.7324 0.5098 0.7502; 0.7684 0.7389 0.9979; 0.7674 0.7394 0.5005", "O": "0.1342 0.1492 0.1218; 0.1233 0.1536 0.3726; 0.1280 0.1484 0.6222; 0.1199 0.1471 0.8681; 0.0885 0.4039 0.1759; 0.1864 0.4163 0.4379; 0.0628 0.4134 0.6831; 0.1872 0.4127 0.9291; 0.1244 0.6561 0.1244; 0.1189 0.6533 0.3761; 0.1289 0.6492 0.6250; 0.1201 0.6465 0.8743; 0.0626 0.9186 0.1955; 0.1898 0.9177 0.4342; 0.0631 0.9120 0.6787; 0.1850 0.9117 0.9291; 0.3780 0.1373 0.1298; 0.3741 0.1024 0.3756; 0.3797 0.1022 0.6254; 0.3701 0.0966 0.8749; 0.4304 0.3422 0.4219; 0.3138 0.3352 0.6838; 0.4310 0.3364 0.9345; 0.3739 0.5972 0.1251; 0.3704 0.6065 0.3759; 0.3792 0.6010 0.6244; 0.3696 0.6022 0.8734; 0.3175 0.8451 0.1753; 0.4371 0.8371 0.4328; 0.3145 0.8352 0.6830; 0.4381 0.8361 0.9353; 0.6354 0.1477 0.1281; 0.6260 0.1448 0.3793; 0.6304 0.1491 0.6267; 0.6177 0.1480 0.8783; 0.5518 0.4124 0.1828; 0.6813 0.4092 0.4282; 0.5630 0.4125 0.6807; 0.6834 0.4117 0.9332; 0.6263 0.6481 0.1242; 0.6200 0.6494 0.3738; 0.6284 0.6479 0.6239; 0.6209 0.6487 0.8740; 0.5602 0.9198 0.1895; 0.6884 0.9132 0.4355; 0.5628 0.9139 0.6852; 0.6835 0.9151 0.9383; 0.8814 0.1028 0.1252; 0.8732 0.1025 0.3739; 0.8794 0.0998 0.6236; 0.8682 0.1037 0.8727; 0.8168 0.3404 0.1825; 0.9364 0.3383 0.4301; 0.8136 0.3371 0.6813; 0.9378 0.3369 0.9334; 0.8789 0.5984 0.1248; 0.8687 0.6002 0.3737; 0.8788 0.6014 0.6254; 0.8705 0.5979 0.8749; 0.8110 0.8331 0.1822; 0.9364 0.8357 0.4348; 0.8111 0.8351 0.6856; 0.9337 0.8354 0.9312"}}, "notes_on_the_results": {"doubts": ["Of the Hf and Zr that could have eight bonds in the tetragonal cell, fewer keep them in r²SCAN (57%) than in r²SCAN+rVV10 (100%). So that cell has distorted there, and part of the difference between the functionals is one of structure."]}, "run_times": ["one phase's search with PET-MAD, and its r²SCAN+rVV10 relaxations in our DFT code, 5 runs (95 atoms): 493 to 1,087 s each on 4 vCPUs (AMD EPYC).", "one phase's search with PET-MAD, and its r²SCAN+rVV10 relaxations in our DFT code, 5 runs (95 atoms): 920 to 1,996 s each on 8 vCPUs (AMD EPYC).", "tighter r²SCAN+rVV10 relaxations of the phases in our DFT code, 7 runs (95 atoms): 72 to 164 s each on 8 vCPUs (AMD EPYC, Intel Xeon).", "one phase's r²SCAN+rVV10 relaxations in our DFT code as a clamped film, with starts and steps from PET-MAD, 6 runs (95 atoms): 121 to 549 s each on 8 vCPUs (AMD EPYC, AMD EPYC 9755, Intel Xeon).", "r²SCAN+rVV10 single points in our DFT code, with a search for lower electronic states and Bader charges (95 atoms): 2,920 s on 8 vCPUs (AMD EPYC).", "the phases, bands and saddle relaxed again in r²SCAN, in our DFT code, with steps from PET-MAD (95 atoms): 2,613 s on 8 vCPUs (AMD EPYC).", "tighter r²SCAN relaxations of the phases in our DFT code (95 atoms): 417 s on 8 vCPUs (AMD EPYC).", "r²SCAN single points in our DFT code, with a search for lower electronic states (95 atoms): 1,637 s on 8 vCPUs (Intel Xeon).", "the phases, bands and saddle relaxed again in PBEsol, in our DFT code, with steps from PET-MAD (95 atoms): 2,330 s on 8 vCPUs (AMD EPYC).", "tighter PBEsol relaxations of the phases in our DFT code (95 atoms): 343 s on 8 vCPUs (AMD EPYC).", "PBEsol single points in our DFT code, with a search for lower electronic states (95 atoms): 204 s on 8 vCPUs (AMD EPYC).", "the phases, bands and saddle relaxed again in LDA, in our DFT code, with steps from PET-MAD (95 atoms): 2,801 s on 8 vCPUs (AMD EPYC).", "tighter LDA relaxations of the phases in our DFT code (95 atoms): 299 s on 8 vCPUs (AMD EPYC).", "LDA single points in our DFT code, with a search for lower electronic states (95 atoms): 535 s on 8 vCPUs (Intel Xeon).", "HSE06 single points in our DFT code, with a search for lower electronic states (95 atoms): 87 s on one H100."]}